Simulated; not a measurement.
{"formula": "TiAgAuIn", "space_group": "I-4m2", "property": "Bader charges", "method": {"name": "r²SCAN, with Bader's analysis of the density", "program": "our DFT code", "known_error": "In our tests on over 100 crystals, our DFT code's and VASP's mean charges of an element differed by 0.01 e in the median, and by about 0.3 e at most, in perchlorates, where our DFT code's match a calculation with all the electrons."}, "notes": ["A Bader charge is not an oxidation state: in a salt it's usually smaller, and in an alloy it also counts how the atoms share the space.", "Our own script averages the atoms' charges, and gives any maximum of the density on a bond between two like atoms of a non-metal or metalloid to those atoms.", "Electrons between the atoms, as in an electride, count as an atom's unless the density has a maximum there.", "The values leave out spin–orbit coupling."], "caution": "The crystal's structure or ground state is in some doubt; see the notes after the results.", "structure": {"cell": {"a": 4.569, "c": 6.923}, "sites": [["Ti", "2a", 0, 0, 0], ["Ag", "2c", 0, 0.5, 0.25], ["Au", "2d", 0, 0.5, 0.75], ["In", "2b", 0, 0, 0.5]], "relaxed_in": "r²SCAN", "starting_structure": "a calculated one from the Open Quantum Materials Database"}, "values": {"mean_charges_e": {"Ti": 1.39, "Ag": -0.55, "Au": -1.24, "In": 0.4}, "mean_basin_volumes_Å3": {"Ti": 11.4, "Ag": 19.5, "Au": 23.7, "In": 17.7}}, "ground_state": {"method": "r²SCAN", "program": "our DFT code", "energy_above_hull_meV_per_atom": 93, "magnetic_order": "antiferromagnetic"}, "notes_on_the_results": {"notes": ["The remaining notes are on the crystal's structure and ground state.", "The crystal's relaxation began in space group F-43m with 4 atoms in the primitive cell, and didn't keep that symmetry.", "Only some starts reach its moments, and DFT often gives such a metal moments that the real one lacks, so this one's may not be real."]}, "run_times": {"this_property": ["Our DFT code, r²SCAN single point with Bader charges (8 atoms, 640 k-points, spin-polarised): 97 s on 4 vCPUs (Intel Xeon)."]}}